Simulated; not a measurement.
{"formula": "Pd2AuBi", "space_group": "Fm-3m", "property": "surface energy and work function", "of": {"face": "(1 0 0)", "terminations": ["AuBi, with 2 Pd at 1.66 Å beneath it as cut", "2 Pd, with AuBi at 1.66 Å beneath it as cut"]}, "method": {"name": "r²SCAN on a slab", "program": "dft", "known_error": "In our r²SCAN tests, work functions were 0.2 eV too low on average and up to 0.7 (37 faces of 16 crystals), and five elements' mean surface energies within 21% of measurement; compounds' are untested."}, "notes": ["The surface stress is rough: in our test on one face of a metal, it went from 0.8 to 1.9 N/m with the mesh and the thickness.", "The cut breaks 18.2 Pd–Au (2.87 Å), 18.2 Pd–Bi (2.87 Å), 9.1 Au–Bi (3.32 Å) and 9.1 Pd–Pd (3.32 Å) bonds per nm², for the two new faces together.", "The slab's two sides differ, so its energy and stress are their means, and any pair of numbers is in the order of the terminations.", "The slab is bare and stoichiometric. A learned potential (PET-OMat) chose its cut and starting positions, from which r²SCAN relaxed it, with its middle held. A reconstruction may have been missed, and no other thickness was tried.", "The values leave out spin–orbit coupling."], "values": {"mean_surface_energy_J_per_m2": 1.07, "work_function_eV": [4.14, 4.65], "mean_tensile_surface_stress_averaged_over_directions_N_per_m": 0.8, "outer_atoms_move_out_from_slab_middle_A": [{"Au": -0.16, "Bi": -0.02}, {"Pd": -0.22}]}, "structure": {"cell": {"a": 6.631}, "sites": [["Pd", "8c", 0.25, 0.25, 0.25], ["Au", "4a", 0, 0, 0], ["Bi", "4b", 0.5, 0.5, 0.5]], "relaxed_in": "r²SCAN", "starting_structure": "a calculated one from the Materials Project", "slab": {"atoms": 20, "thickness_A": 16.6, "surface_cell": {"a": 4.69, "b": 4.69, "gamma": 90.0}}}, "ground_state": {"method": "r²SCAN", "program": "dft", "energy_above_hull_meV_per_atom": 25, "magnetic_order": "none"}, "notes_on_the_results": {"notes": ["Another cut of this face gives 1.09 J/m².", "Another cut of this face gives 1.0 J/m²."]}, "run_times": {"this_property": ["The learned potential PET-OMat, first guess at the structure, which DFT may not use (4 atoms): 11 s on 4 vCPUs (AMD EPYC).", "The learned potential PET-OMat, screening and relaxations of candidate slabs, 3 runs (at most 112 atoms): from 22 s (1 face) to 71 s (8 faces) on 16 vCPUs (Intel Xeon), summing to 2.0 min.", "r²SCAN relaxation in a fixed cell, 6 runs (cell with vacuum): from 13 s (16 atoms, 64 k-points, 4 steps) to 69 s (40 atoms, 36 k-points, 5 steps) on 16 vCPUs, summing to 4.0 min.", "r²SCAN single point, 7 runs: from 11 s (16 atoms, 144 k-points, cell with vacuum) to 2.4 min (40 atoms, 81 k-points, cell with vacuum) on 16 vCPUs, summing to 8.2 min.", "r²SCAN single point, 4 runs: from 24 s (4 atoms, 2,448 k-points) to 60 s (8 atoms, 1,620 k-points) on 4 vCPUs (AMD EPYC), summing to 2.9 min.", "Together these used 4.0 vCPU-hours.", "These runs were for 6 cuts of its faces together."]}}